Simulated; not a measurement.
{"formula": "Cd2Sb2O7", "space_group": "Fd-3m", "property": "elastic stiffness", "method": {"name": "r²SCAN, from the stresses under strains of about 1% with the atoms relaxed, at 0 K", "program": "dft", "known_error": "In our tests of r²SCAN on semiconductors and insulators without moments, the bulk modulus was typically 6% from the measured one (167 crystals), and the shear modulus 4%, mostly too high (57)."}, "notes": ["The constants are the independent ones, in Voigt's notation.", "The first three moduli are a polycrystal's, as Hill's means of Reuss's and Voigt's bounds, and they give the sound speeds and the Debye temperature. The hydrostatic bulk modulus is a single crystal's, in the limit of zero pressure. The minimum conductivity is Cahill's estimate of what vibrations alone would carry in the same solid fully disordered, at high temperature, and isn't the crystal's.", "An elastically stable crystal can still have unstable vibrations.", "The values leave out spin–orbit coupling.", "The remaining notes are on the crystal's structure and ground state.", "The gap of an oxide of Zn, Cd, In or tetravalent Sn in r²SCAN is often half the real one."], "values": {"bulk_modulus_GPa": 178, "shear_modulus_GPa": 93.9, "young_modulus_GPa": 240, "poisson_ratio": 0.28, "elastically_stable": true, "elastic_constants_GPa": {"C11": 297, "C12": 119, "C44": 97.4}, "density_g_per_cm3": 7.06, "hydrostatic_bulk_modulus_GPa": 178, "bulk_modulus_bounds_GPa": [178, 178], "shear_modulus_bounds_GPa": [93.8, 94.0], "universal_anisotropy_index": 0.01, "bulk_over_shear_modulus": 1.9, "young_moduli_along_x_y_z_GPa": [229, 229, 229], "linear_compressibilities_along_x_y_z_per_TPa": [1.87, 1.87, 1.87], "longitudinal_sound_speed_km_per_s": 6.56, "transverse_sound_speed_km_per_s": 3.65, "mean_sound_speed_km_per_s": 4.06, "debye_temperature_K": 522, "minimum_lattice_thermal_conductivity_W_per_m_K": 1.4}, "structure": {"origin_choice": 2, "cell": {"a": 10.299}, "sites": [["Cd", "16c", 0, 0, 0], ["Sb", "16d", 0.5, 0.5, 0.5], ["O", "8a", 0.125, 0.125, 0.125], ["O", "48f", 0.4271, 0.125, 0.125]], "relaxed_in": "r²SCAN", "starting_structure": "a calculated one from the Materials Project"}, "ground_state": {"method": "r²SCAN", "program": "dft", "energy_above_hull_meV_per_atom": 0, "magnetic_order": "none"}, "run_times": {"this_property": ["r²SCAN relaxation in a fixed cell for the elastic constants, 2 runs (22 atoms, 4×4×4 k-mesh, 4 steps): 26 to 80 s each on 4 vCPUs (Intel Xeon)."]}}